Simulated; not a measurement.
{"formula": "Rb3GdI6", "space_group": "C2", "property": "relaxed structure and formation energy", "method": {"name": "r²SCAN+rVV10", "program": "our DFT code"}, "notes": ["A learned potential took the relaxation's first steps, and DFT finished it. No distortion of lower symmetry was looked for, except any that an order of spins or orbitals brings, so the crystal may be unstable against one.", "The values with spin–orbit coupling rest on a further run, with no atom moved and the spins started along c. All the others leave it out. In our tests on six compounds, our DFT code and VASP differed by 0.01 eV per atom on average in the coupling's effect on the formation energy.", "The hull is built from a list of measured and predicted phases of these elements, in the same method. Most of those were relaxed by a learned potential and then loosely by DFT, which in a few left the potential's cell as it was.", "A label such as Rb1 counts that element's sites, in the structure's order.", "The gap of a halide in r²SCAN+rVV10 is typically 25 to 35% too narrow, by our tests.", "With spin–orbit coupling a gap in r²SCAN+rVV10 is usually too narrow, so it needn't be nearer the real one than the gap without.", "r²SCAN+rVV10 can choose the wrong magnetic order, or give one to a crystal that really has none."], "caution": "Some of these results are doubtful; see the notes after them.", "values": {"formation_energy_eV_per_atom": -1.638, "energy_above_hull_meV_per_atom": 56, "cohesive_energy_eV_per_atom": 3.19, "band_gap_eV": 2.8, "gap_is_direct": false, "least_direct_gap_eV": 2.83, "density_g_per_cm3": 3.8, "volume_Å3_per_atom": 51.31, "magnetic_order": "ferromagnetic", "kind_of_order_is_decided_in_this_method": false, "net_moment_μB_per_formula_unit": 7.0, "formation_energy_with_spin_orbit_eV_per_atom": -1.623, "band_gap_with_spin_orbit_eV": 2.37, "dimensions_of_bonding": 3, "is_polar": true, "nearest_neighbours_Å": {"Gd–I": 3.07, "Rb–I": 3.58}, "neighbours": {"Rb1, Rb2 and Rb3": "6 I at 3.58 to 3.65 Å [RbI₆ octahedron, angles 74 to 100°]", "Gd": "6 I (2 at 3.07 and 4 at 3.08 Å) [GdI₆ octahedron]", "I1, I2 and I3": "1 Gd at 3.07 to 3.08 Å and 3 Rb at 3.58 to 3.65 Å"}, "lowest_mixture_of_other_formulas": [{"formula": "Rb2GdI5", "space_group": "Pnma", "share_of_atoms": 0.8, "formation_energy_eV_per_atom": -1.69, "structure_is_by_analogy": true}, {"formula": "RbI", "space_group": "Fm-3m", "share_of_atoms": 0.2, "formation_energy_eV_per_atom": -1.71, "structure_is_from": "the Materials Project"}], "energy_above_that_mixture_meV_per_atom": 56}, "structure": {"cell": {"a": 8.863, "b": 14.836, "c": 8.378, "beta": 111.33}, "sites": [["Rb", "2a", 0, 0, 0], ["Rb", "2a", 0, 0.324, 0], ["Rb", "2b", 0, 0.8481, 0.5], ["Gd", "2a", 0, 0.6598, 0], ["I", "4c", 0.1973, 0.6596, 0.7657], ["I", "4c", 0.2243, 0.8049, 0.2272], ["I", "4c", 0.2244, 0.5163, 0.2326]], "relaxed_in": "r²SCAN+rVV10", "before_relaxation": {"source": "a calculated one, made by putting other elements into a structure from the Materials Project or the Crystallography Open Database and relaxing it with the learned potential PET-OMat", "space_group": "C2", "cell": {"a": 9.04, "b": 15.313, "c": 8.814, "beta": 110.88}, "sites": [["Rb", "2a", 0, 0, 0], ["Rb", "2a", 0, 0.3272, 0], ["Rb", "2b", 0, 0.841, 0.5], ["Gd", "2a", 0, 0.6587, 0], ["I", "4c", 0.2013, 0.662, 0.7816], ["I", "4c", 0.2133, 0.8023, 0.2178], ["I", "4c", 0.2199, 0.5179, 0.2213]]}}, "notes_on_the_results": {"notes": ["The formation energy is relative to bcc Rb, ferromagnetic hcp Gd and solid I₂.", "Another structure of this formula, one from our own calculations in space group P-31c, lies 13 meV per atom below the crystal. That structure has a formation energy of −1.651 eV per atom and 51.8 Å³ per atom, and is listed with 20 atoms in its primitive cell. On its own mesh of k-points, that structure's gap is 2.8 eV in r²SCAN+rVV10 (a full calculation may find another magnetic order, and a gap that differs by about 1 eV).", "The magnetic order is undecided, since the lowest states are too close to rank with confidence. The spins lie 8.4 Å or more apart and hardly couple, so they would be paramagnetic at all but the lowest temperatures.", "The band gap runs from the top of the valence bands at Γ in the majority spin to the bottom of the conduction bands at the zone-boundary point k = (0.5, 0.5, −0.5) in the other. The least direct gap within one spin lies at the zone-boundary point k = (0.5, 0.5, −0.5). Here k is in the reciprocal axes of the conventional cell."], "on_the_method": {"known_error": "On compounds with a large volume per atom in our tests, it missed measured formation enthalpies by 0.06 eV per atom and volumes by 1.7% on average. Its competing phases and elements may have used any of our builds. Put on one zero, their energies agreed within 0.13 meV per atom in nine of ten, but about one magnetic run in fifty ended in another state."}}, "run_times": {"relaxation_and_ground_state": ["Our DFT code, r²SCAN+rVV10 single point, 11 runs (spin-polarised): from 12 s (10 atoms, 18 k-points, light settings) to 95 s (20 atoms, 9 k-points, light settings) on 4 vCPUs, summing to 6.0 min.", "Our DFT code, r²SCAN+rVV10 relaxation, 2 runs (10 atoms, 3×3×3 k-mesh, spin-polarised): 43 s (2 steps) and 64 s (6 steps) on 4 vCPUs.", "Our DFT code, r²SCAN+rVV10 relaxation, 2 runs (10 atoms, spin-polarised, 2 steps): 18 s (100 k-points) and 27 s (96 k-points) on 16 vCPUs (AMD EPYC).", "Our DFT code, r²SCAN+rVV10 relaxation (20 atoms, 48 k-points, spin-polarised, 2 steps): 5 s on one H100 GPU.", "Our DFT code, r²SCAN+rVV10 single point with band energies (10 atoms, 96 k-points, bands at 77 k-points, spin-polarised): 5 s on one H100 GPU.", "Our DFT code, r²SCAN+rVV10 single point with band energies, 2 runs (10 atoms, spin-polarised): 50 s (18 k-points, bands at 13 k-points) and 2.6 min (96 k-points, bands at 57 k-points) on 4 vCPUs (Intel Xeon).", "Our DFT code, r²SCAN+rVV10+SOC single point with band energies (10 atoms, 18 k-points, bands at 13 k-points): 98 s on 4 vCPUs (Intel Xeon 6975P-C).", "Our DFT code, r²SCAN+rVV10+SOC single point with band energies (10 atoms, 18 k-points, with a search for the band edges over many further k-points): 31 s on 16 vCPUs (AMD EPYC).", "Together these used 72 vCPU-minutes and 9 s of an H100."]}}